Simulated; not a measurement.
{"formula": "NaFe(SeO4)2", "space_group": "C2/m", "property": "lattice thermal conductivity", "of": {"temperature_K": 300}, "method": {"name": "the phonons' Boltzmann equation with three-phonon, four-phonon and isotope scattering but none by spins, and wave-like tunnelling between branches, on forces from r²SCAN+U", "program": "The DFT code, phono3py 4.13 and FourPhonon 1.3, with our own scripts for the force constants", "known_error": "In our test of r²SCAN near 300 K on 7 crystals with such strongly damped phonons, it was typically a factor of 1.4 from the measured value, and mostly too low. None of those was a metal or a magnet, or held hydrogen."}, "notes": ["The conductivity is a mean over directions, for the perfect lattice as it is at 0 K, whether or not that survives to this temperature.", "The force constants were fitted to the forces in 58 randomly displaced supercells, with Born charges found by perturbation theory with PBEsol+U, on the crystal as relaxed in that, with a U of 3.5 eV on Fe.", "The strongest bonds set the cubic forces' share, which says little of a loosely held atom.", "The carriers' medians are weighted by the heat that each mode carries, and that of the free path needn't be the product of the other two. These medians follow whichever modes still carry the heat, so more scattering can raise them.", "The carriers' speed along a direction is only its part that way, and the figures that name no direction are of the mean.", "Branches are counted from the lowest at each wavevector.", "The phonons' mesh has 630 wavevectors, and a listed mode's share of the heat is that of all its equivalent wavevectors together. The modes nearest Γ also stand for the longer waves that the mesh misses, so their shares, and those of the lowest frequencies, depend on the mesh. The four-phonon rates are sampled at random, so the lifetime and share of a mode that is scattered mostly that way can be far off.", "Tunnelling between branches is in the conductivity, and is left out of the shares of the heat and of the medians.", "An element's sites are numbered in the order in which the structure lists them.", "The heat capacity and the diffusivity too are the vibrations' alone.", "Wavevectors q are in the reciprocal axes of the conventional cell.", "The remaining notes are on the crystal's structure and ground state.", "In our tests on oxides, the gap in r²SCAN with a U missed measured ones by 0.5 eV on average, and was about as often too wide as too narrow.", "r²SCAN+U can choose the wrong magnetic order, or give one to a crystal that really has none."], "caution": "Some of these results are doubtful; see the notes after them.", "structure": {"cell": {"a": 8.241, "b": 5.465, "c": 7.124, "beta": 91.63}, "sites": [["Na", "2a", 0, 0, 0], ["Fe", "2c", 0, 0, 0.5], ["Se", "4i", 0.3626, 0, 0.7251], ["O", "4i", 0.2374, 0, 0.54], ["O", "4i", 0.2804, 0, 0.9266], ["O", "8j", 0.0194, 0.2538, 0.2925]], "relaxed_in": "r²SCAN+U (U = 2.5 eV on Fe)", "starting_structure": "a measured one from the Crystallography Open Database"}, "values": {"conductivity_W_per_m_K": 1.9, "conductivity_by_axis_W_per_m_K": {"a": 1.7, "b": 3.0, "c": 1.1}, "principal_conductivities_W_per_m_K": [1.0, 1.8, 3.0], "isotopically_pure_conductivity_W_per_m_K": 1.9, "conductivity_in_100_nm_grains_W_per_m_K": 1.7, "conductivity_by_axis_within_one_100_nm_grain_W_per_m_K": {"a": 1.5, "b": 2.6, "c": 1.1}, "frequency_below_which_heat_is_carried_in_100_nm_grains_cm-1": {"50%": 68, "90%": 253}, "percent_of_heat_by_the_lowest_three_branches_in_100_nm_grains": 66, "lattice_thermal_diffusivity_mm2_per_s": 0.85, "isochoric_heat_capacity_MJ_per_m3_K": 2.29, "heat_carriers": {"median_free_path_nm": 5.5, "median_speed_km_per_s": 2.5, "median_lifetime_ps": 2.5, "percent_of_heat_capacity_that_carries_half_the_heat": 1.7}, "heat_carriers_along_the_best_direction": {"median_speed_km_per_s": 2.5, "median_lifetime_ps": 2.3, "percent_of_heat_capacity_that_carries_half_the_heat": 0.99}, "heat_carriers_along_the_worst_direction": {"median_speed_km_per_s": 1.2, "median_lifetime_ps": 2.0, "percent_of_heat_capacity_that_carries_half_the_heat": 1.7}, "frequency_below_which_heat_is_carried_cm-1": {"50%": 62, "90%": 224}, "percent_of_heat_by_frequency_cm-1": {"0 to 50": 35, "50 to 100": 40, "100 to 150": 9, "150 to 200": 5, "200 to 250": 2, "250 to 300": 2, "300 to 350": 1, "350 to 400": 2, "over 400": 4}, "percent_of_heat_by_branch": {"1": 19, "2": 26, "3": 26, "4": 5, "5": 2, "6": 2, "7 to 36": 21}, "modes_that_carry_the_most_heat": [{"branch": 3, "at": "q = (1/5, 1/9, 0)", "equivalent_wavevectors": 4, "frequency_cm-1": 57, "speed_km_per_s": 5.7, "lifetime_ps": 8.0, "percent_of_heat": 4.5}, {"branch": 3, "at": "q = (0, 1/9, 0)", "equivalent_wavevectors": 2, "frequency_cm-1": 44, "speed_km_per_s": 6.2, "lifetime_ps": 12, "percent_of_heat": 4.1}, {"branch": 2, "at": "q = (1/5, 0, 0)", "equivalent_wavevectors": 2, "frequency_cm-1": 24, "speed_km_per_s": 2.8, "lifetime_ps": 35, "percent_of_heat": 3.2}, {"branch": 3, "at": "q = (1/5, 0, 0)", "equivalent_wavevectors": 2, "frequency_cm-1": 36, "speed_km_per_s": 4.6, "lifetime_ps": 13, "percent_of_heat": 3.2}, {"branch": 2, "at": "q = (0, 1/9, 0)", "equivalent_wavevectors": 2, "frequency_cm-1": 23, "speed_km_per_s": 3.3, "lifetime_ps": 18, "percent_of_heat": 1.8}, {"branch": 1, "at": "q = (0, 1/9, 0)", "equivalent_wavevectors": 2, "frequency_cm-1": 18, "speed_km_per_s": 2.7, "lifetime_ps": 27, "percent_of_heat": 1.8}, {"branch": 3, "at": "q = (0, 1/9, 1/7)", "equivalent_wavevectors": 4, "frequency_cm-1": 51, "speed_km_per_s": 5.6, "lifetime_ps": 3.0, "percent_of_heat": 1.5}, {"branch": 2, "at": "q = (0, 1/9, 1/7)", "equivalent_wavevectors": 4, "frequency_cm-1": 26, "speed_km_per_s": 2.6, "lifetime_ps": 13, "percent_of_heat": 1.4}], "heat_capacity_weighted_anharmonic_linewidth_percent_of_frequency": 4.7, "cubic_forces_at_classical_thermal_displacements_percent_of_harmonic": 16, "four_phonon_percent_of_heat_carrying_phonons_scattering": 23, "tunnelling_percent_of_conductivity": 19}, "ground_state": {"method": "r²SCAN+U", "program": "dft", "energy_above_hull_meV_per_atom": 0, "magnetic_order": "antiferromagnetic"}, "notes_on_the_results": {"notes": ["The direction of the lowest principal value lies 22° from the normal to a and b.", "The forces are those of the antiferromagnetic state that was calculated, at 0 K. Its spins then have less symmetry than the crystal, so the fit averages the force constants over their domains, and misses the harmonic forces by 0.5%. Heat that the spins carry is left out, and so is their scattering of phonons. That scattering would lower the lattice's part, above all where the spins are disordered. In our test at 300 K, MnF₂, MnO and MnTe, and NiO and Fe₂O₃ with a U, came out at 0.7 to 1.4 times their measured conductivities, but Cr₂O₃ at 3.4 times.", "The conductivity would be 32% higher without four-phonon scattering, and 1% lower in the relaxation-time approximation.", "Our own correction for the longest sound waves, which phono3py's mesh samples poorly, gives 11% of the conductivity.", "The grains' walls are taken to scatter every phonon. The conductivity in grains includes 0.36 W/(m K) of tunnelling, which was calculated again with the walls' scattering added to the modes' widths. The values by axis within one grain include tunnelling.", "Tunnelling isn't calculated again for the mean values without four-phonon scattering and with one isotope of each element, but is held at 0.36 W/(m K).", "By the fitted force constants, the lowest optical mode at Γ is 83 cm⁻¹, moving the atoms mostly along b, with 52% of its kinetic energy on O (27% on O2 and 23% on O3) and 47% on Na; and the lowest mode of the waves that double the cell, at q = (1, 0, 1/2), is 39 cm⁻¹, with 55% of its kinetic energy on O (45% on O3), 33% on Na and 12% on Se. Under 40 cm⁻¹ the fit can be off by tens of cm⁻¹, and can hide a weak instability. A mode can be low because its atoms are heavy, so these shares needn't show which atom is held most loosely.", "At 300 K its phonons are strongly damped. Heat then also shifts their frequencies, which is left out, and can change the value by a third or more.", "A separate calculation of its harmonic spectrum, by frozen waves, found no imaginary mode at its own wavevectors."]}, "run_times": {"this_property": ["Drawing of randomly displaced supercells: 3 s on 4 vCPUs (AMD EPYC).", "r²SCAN+U single point, 62 runs (spin-polarised): from 15 s (72 atoms, 3 k-points) to 59 s (120 atoms, 6 k-points) on 16 vCPUs (AMD EPYC), summing to 28 min.", "PBEsol+U single point (24 atoms, 32 k-points, spin-polarised): 26 s on 4 vCPUs (AMD EPYC).", "PBEsol+U single point (24 atoms, 120 k-points, spin-polarised): 32 s on 16 vCPUs (AMD EPYC).", "PBEsol+U relaxation (24 atoms, 32 k-points, spin-polarised, 7 steps): 25 s on 16 vCPUs (AMD EPYC).", "PBEsol+U single point with band energies, 2 runs (24 atoms, 120 k-points, spin-polarised): 36 s (bands at 67 k-points) and 49 s (bands at 130 k-points) on 16 vCPUs (AMD EPYC).", "PBEsol+U DFPT permittivity and Born charges with their ground state (24 atoms, 48 k-points, further k-points of its own for the field's response, spin-polarised): 94 s on 16 vCPUs (AMD EPYC).", "phono3py and FourPhonon, phonon Boltzmann transport with three-phonon scattering and randomly sampled four-phonon processes, after a fit of force constants to given forces (12 atoms, 630 three-phonon q-points): 5.9 min on 16 vCPUs (AMD EPYC).", "Together these used 10 vCPU-hours."]}}